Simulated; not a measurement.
{"subject": "A step of wet etching: the Si–O bond of Si(CH₃)₂–O in the ring Si(CH₃)₂O(SiH₂O), attacked in water by H₃PO₄, with 3 further water molecules", "context": "The cluster is a free molecule that stands for one site of a low-k organosilicate, with no lattice to hold it. The etchant is met in hot phosphoric acid. Clusters and etchants are crossed systematically, so this needn't be a workable etch, and one step's rate isn't a film's etch rate.", "cluster_smiles": "C[Si:1]1(C)O[SiH2][O:2]1", "etchant_smiles": "[OH:3]P(O)(O)=O", "numbered_atoms": "1 is the centre, 2 leaves it, and 3 or an atom like it attacks. Protons on N, O, S and halogens are free to move, so the names are of the starting forms.", "total_charge": 0, "method": {"search": "A learned potential (OrbMol-v2), with a correction for the solvent that we fitted to DFT, searched at random for the complexes, intermediates and saddles, with protons passing directly or by way of the other molecules. It kept only paths on which the named etchant breaks the named bond, though a water may bind the centre too, and which leave the cluster's other bonds whole. So an attack by another of the molecules, on another bond or on a capping group may be faster. Most of that search ran on a quicker network that we taught to copy the potential, which then refined the lowest. All structures are closed shells, so no path by way of radicals, or of the solid's own electrons and holes, was searched.", "structures_and_vibrations": "B3LYP-D4 in PySCF, in a C-PCM continuum of water with SMD's radii (but at least 2 Å for metals), then converged the lowest candidates, followed each saddle downhill to both its ends by relaxations in short steps, and gave the vibrations, by differences of its forces. Its basis is def2-SVP on H to F, and def2-TZVP on heavier atoms without the main groups' f functions, with diffuse functions on N, chalcogens and halogens. Every structure, vibration and energy here is from DFT or beyond. ", "energies": "Final energies are single points by PySCF, in the def2-TZVPD basis with density fitting, in SMD's continuum of water at 25 °C, with SMD18's radii for Br and I and at least 2 Å for each metal. Elements past Kr have def2's scalar-relativistic core potentials, and there is no other relativity, no spin–orbit coupling and no counterpoise correction. The second continuum is C-PCM, with 1.2 times the van der Waals radii (1.32 Å for H, and at least 2.4 Å for metals) and no surface tensions. The values in a vacuum are on the same structures. There most ions with two or more negative charges don't bind their last electrons, which only the basis holds in. CCSD(T) is a composite estimate of its basis limit in a vacuum, with ωB97M-V's solvation energy added: Hartree–Fock in quadruple zeta, MP2's correlation extrapolated from triple and quadruple zeta (both by PySCF), and Psi4's DLPNO-CCSD(T) less its local MP2 in triple zeta, with its normal cut-offs, but for a tight one on pairs and looser ones on triples. The bases are jun-cc-pV(n+d)Z for H, B to F and Al to Cl, cc-pwCVnZ for the d block, and aug-cc-pwCVnZ less its highest diffuse shell for the heavier p block, with core potentials from Cu on. The d block's outer cores and the heavier p block's d shells are correlated, and other cores are frozen. On 14 small reactions of ours, the local approximation was 0.014 eV (0.6% of their mean size) from canonical CCSD(T) on average, and at most 0.04 eV (3%), and bound every complex a little too weakly. ωB97M-V was repeated in def2-QZVPPD, as a check of the basis. Psi4 repeated ωB97M-V as a second code, with PCMSolver's IEF-PCM on the same spheres, in the median of five tilings. It began from PySCF's orbitals in a small basis, and took from PySCF SMD's surface tensions and any core potentials' integrals.", "charges_and_bond_orders": "Charges, Wiberg's bond orders (both in intrinsic atomic orbitals) and frontier levels are ωB97M-V's in SMD. Atoms are numbered by their lines in that point's own structure, and angles are in degrees.", "free_energies": "A free energy adds to each method's energy the zero-point and thermal terms of a rigid rotor and harmonic oscillator, with Grimme's free-rotor entropy for soft modes, at 1 mol/L. Each state is the lowest arrangement that was found for it, with no symmetry number or entropy of conformers, so values are for one bond. Changes of conformer and of hydrogen bonds, the moves of protons away from an intermediate's centre or within the reactants' and products' complexes, and a metal's uptake of water are all taken to be fast.", "barriers_and_rates": "The barrier is the largest rise in free energy along the path, from the separate reactants, their complex, or any intermediate that is reached before that rise's top. B3LYP-D4, with estimated thermal terms, judges which minima off the path are so reached. But where such a minimum seemed deep enough to raise the barrier, and its way in lay within about 30 kJ/mol of that top, ωB97M-V at 25 °C settles it for all methods. Every method's barrier is along the path that is lowest by ωB97M-V, which needn't be its own lowest. Rates are Eyring's, with no tunnelling or recrossing. The continuum is that of pure water at 25 °C at every temperature, which is a rough stand-in for a hot or concentrated bath, and its own entropy is counted in the energy. Bringing molecules together costs a gas's entropy here, so a barrier from the separate reactants probably grows too fast with temperature, by roughly 15 kJ/mol in 100 K, and these rates give no reliable activation energy."}, "known_errors": "These calculations missed their check against measurements, in every method. On 31 measured rates of molecules in water, ωB97M-V's barriers are 13 kJ/mol (17%) off on average, which is over a hundredfold in rate. It orders 49 of 53 clearly different pairs of molecules' rates rightly, but its differences are about as far off as the measured ones are large. Against 19 etch rates of Si, Ge and their compounds, each taken as one site's barrier, it's 27 kJ/mol (30%) off, and orders only 16 of 21 clear pairs rightly, so it doesn't predict selectivities. Its 22 activation energies are 30 kJ/mol (51%) too low on average. No molecule tested an oxidation, fluoride's attack on Si, or any bond of Si or Ge but Si–O, and nothing tested HfO₂, ZrO₂, a low-k film or any III–V compound but AlN. For Si–O bonds, ωB97M-V's barriers are 13 kJ/mol (19%) too high on average for four methylsiloxanes with H₃O⁺ and OH⁻, but 30 (30%) too low against six etch rates of silica. In our own tests, three new searches in place of the one, with an earlier and less thorough way of following them up, moved 102 barriers by 4 kJ/mol (6%) on average, 13 of them by over 10, and by at most 26. Converging and vibrating the structures again in a triple-zeta basis on every atom moved 21 smaller cases' barriers by 1.2 kJ/mol (1.4%) on average, and by at most 4. The forces leave out the grid's response. Adding it, on a finer grid, moved 34 structures' free energies by 0.3 kJ/mol on average (0.4% of a typical barrier), and by at most 3.", "separate_reactants": {"about": "The zero of every level is the cluster alone at 1 mol/L, and the etchant together with its waters at 1 mol/L, each in the continuum.", "cluster": {"centre": "Si2", "centre's_charge": 1.71, "centre's_neighbours": [{"atoms": "Si2–O6", "group": "O(Si), which leaves", "length_ang": 1.71, "bond_order": 0.67, "charge": -1.05, "hydrogen_bonds_accepted": 0}, {"atoms": "Si2–C1", "group": "CH₃", "length_ang": 1.841, "bond_order": 0.84, "charge": -0.92, "angle_from_the_leaving_atom": 113}, {"atoms": "Si2–C3", "group": "CH₃", "length_ang": 1.841, "bond_order": 0.84, "charge": -0.92, "angle_from_the_leaving_atom": 113}, {"atoms": "Si2–O4", "group": "O(Si)", "length_ang": 1.71, "bond_order": 0.67, "charge": -1.05, "hydrogen_bonds_accepted": 0, "angle_from_the_leaving_atom": 87}], "highest_filled_eV": -10.425, "lowest_empty_eV": 1.013}, "etchant_with_its_waters": {"molecules": "H₃PO₄ + 3 H₂O", "highest_filled_eV": -11.023, "imaginary_modes_counted_as_real_per_cm": ["14i"]}}, "mechanism": "associative: the centre takes a new group, and the bond breaks afterwards", "lowest_path_found": [{"point": "the reactants' complex", "molecules": "Si₂C₂H₈O₂ + H₃PO₄ + 3 H₂O", "free_energy_at_25_C_kJ_per_mol": {"ωB97M-V": 28.5, "PBE0-D3(BJ)": 21.0, "r²SCAN-D4": 23.2, "LC-ωPBE-D3(BJ)": 27.5, "ωB97M-V in C-PCM": 29.4}, "energy_without_thermal_terms_by_ωB97M-V_kJ_per_mol": -37.7, "centre": "Si2", "centre's_charge": 1.7, "centre's_neighbours": [{"atoms": "Si2–O6", "group": "O(Si), which leaves", "length_ang": 1.731, "bond_order": 0.62, "charge": -0.99, "hydrogen_bonds_accepted": 2}, {"atoms": "Si2–C1", "group": "CH₃", "length_ang": 1.836, "bond_order": 0.85, "charge": -0.92, "angle_from_the_leaving_atom": 112}, {"atoms": "Si2–C3", "group": "CH₃", "length_ang": 1.837, "bond_order": 0.85, "charge": -0.92, "angle_from_the_leaving_atom": 112}, {"atoms": "Si2–O4", "group": "O(Si)", "length_ang": 1.703, "bond_order": 0.68, "charge": -1.03, "hydrogen_bonds_accepted": 0, "angle_from_the_leaving_atom": 87}]}, {"point": "saddle 1", "what": "Between the two ends of its descents, Si2–O11 forms.", "unstable_mode_per_cm": "59i", "that_mode_mostly_changes": ["Si2–O11"], "free_energy_at_25_C_kJ_per_mol": {"ωB97M-V": 32.8, "PBE0-D3(BJ)": 31.5, "r²SCAN-D4": 30.9, "LC-ωPBE-D3(BJ)": 32.3, "ωB97M-V in C-PCM": 29.8}, "energy_without_thermal_terms_by_ωB97M-V_kJ_per_mol": -27.8, "centre": "Si2", "centre's_charge": 1.66, "centre's_neighbours": [{"atoms": "Si2–O6", "group": "O(Si), which leaves", "length_ang": 1.745, "bond_order": 0.62, "charge": -0.98, "hydrogen_bonds_accepted": 2}, {"atoms": "Si2–C1", "group": "CH₃", "length_ang": 1.848, "bond_order": 0.85, "charge": -0.9, "angle_from_the_leaving_atom": 117}, {"atoms": "Si2–C3", "group": "CH₃", "length_ang": 1.85, "bond_order": 0.84, "charge": -0.9, "angle_from_the_leaving_atom": 117}, {"atoms": "Si2–O4", "group": "O(Si)", "length_ang": 1.763, "bond_order": 0.59, "charge": -1.05, "hydrogen_bonds_accepted": 0, "angle_from_the_leaving_atom": 84}, {"atoms": "Si2–O11", "group": "O(P)", "length_ang": 2.404, "bond_order": 0.17, "charge": -1.03, "hydrogen_bonds_accepted": 0, "angle_from_the_leaving_atom": 80}]}, {"point": "intermediate 1", "what": "an adduct", "molecules": "Si₂C₂H₁₁PO₆ + 3 H₂O", "free_energy_at_25_C_kJ_per_mol": {"ωB97M-V": 29.7, "PBE0-D3(BJ)": 26.9, "r²SCAN-D4": 24.7, "LC-ωPBE-D3(BJ)": 27.6, "ωB97M-V in C-PCM": 28.1}, "energy_without_thermal_terms_by_ωB97M-V_kJ_per_mol": -32.8, "centre": "Si2", "centre's_charge": 1.64, "centre's_neighbours": [{"atoms": "Si2–O6", "group": "O(Si), which leaves", "length_ang": 1.763, "bond_order": 0.61, "charge": -0.98, "hydrogen_bonds_accepted": 2}, {"atoms": "Si2–C1", "group": "CH₃", "length_ang": 1.864, "bond_order": 0.82, "charge": -0.9, "angle_from_the_leaving_atom": 120}, {"atoms": "Si2–C3", "group": "CH₃", "length_ang": 1.864, "bond_order": 0.82, "charge": -0.89, "angle_from_the_leaving_atom": 118}, {"atoms": "Si2–O4", "group": "O(Si)", "length_ang": 1.876, "bond_order": 0.47, "charge": -1.08, "hydrogen_bonds_accepted": 0, "angle_from_the_leaving_atom": 80}, {"atoms": "Si2–O11", "group": "O(P)", "length_ang": 1.929, "bond_order": 0.39, "charge": -0.97, "hydrogen_bonds_accepted": 0, "angle_from_the_leaving_atom": 87}]}, {"point": "saddle 2", "what": "Between the two ends of its descents, H24 moves from O9 to O13 and H28 moves from O13 to O6.", "unstable_mode_per_cm": "356i", "that_mode_mostly_changes": ["O13–H28", "O6–H28"], "free_energy_at_25_C_kJ_per_mol": {"ωB97M-V": 41.1, "PBE0-D3(BJ)": 36.8, "r²SCAN-D4": 34.2, "LC-ωPBE-D3(BJ)": 36.1, "ωB97M-V in C-PCM": 47.8}, "energy_without_thermal_terms_by_ωB97M-V_kJ_per_mol": -14.7, "note": "By ωB97M-V, with the thermal terms, it lies under a neighbouring minimum, and so is no barrier from that side.", "centre": "Si2", "centre's_charge": 1.65, "centre's_neighbours": [{"atoms": "Si2–O6", "group": "OH(Si), which leaves", "length_ang": 1.829, "bond_order": 0.52, "charge": -0.88, "hydrogen_bonds_accepted": 0}, {"atoms": "Si2–C1", "group": "CH₃", "length_ang": 1.863, "bond_order": 0.83, "charge": -0.89, "angle_from_the_leaving_atom": 120}, {"atoms": "Si2–C3", "group": "CH₃", "length_ang": 1.863, "bond_order": 0.83, "charge": -0.89, "angle_from_the_leaving_atom": 119}, {"atoms": "Si2–O4", "group": "O(Si)", "length_ang": 1.888, "bond_order": 0.46, "charge": -1.07, "hydrogen_bonds_accepted": 0, "angle_from_the_leaving_atom": 77}, {"atoms": "Si2–O11", "group": "O(P)", "length_ang": 1.822, "bond_order": 0.48, "charge": -0.98, "hydrogen_bonds_accepted": 0, "angle_from_the_leaving_atom": 86}], "other_changing_bonds": [{"atoms": "O6–H28", "length_ang": 1.157, "bond_order": 0.46}, {"atoms": "O9–H24", "length_ang": 1.62, "bond_order": 0.15}, {"atoms": "O13–H28", "length_ang": 1.264, "bond_order": 0.37}]}, {"point": "intermediate 2", "what": "an adduct", "molecules": "Si₂C₂H₁₁PO₆ + 3 H₂O", "free_energy_at_25_C_kJ_per_mol": {"ωB97M-V": 47.1, "PBE0-D3(BJ)": 46.7, "r²SCAN-D4": 46.0, "LC-ωPBE-D3(BJ)": 46.1, "ωB97M-V in C-PCM": 51.3}, "energy_without_thermal_terms_by_ωB97M-V_kJ_per_mol": -18.5, "centre": "Si2", "centre's_charge": 1.66, "centre's_neighbours": [{"atoms": "Si2–O6", "group": "OH(Si), which leaves", "length_ang": 1.842, "bond_order": 0.49, "charge": -0.83, "hydrogen_bonds_accepted": 0}, {"atoms": "Si2–C1", "group": "CH₃", "length_ang": 1.861, "bond_order": 0.83, "charge": -0.9, "angle_from_the_leaving_atom": 119}, {"atoms": "Si2–C3", "group": "CH₃", "length_ang": 1.862, "bond_order": 0.83, "charge": -0.9, "angle_from_the_leaving_atom": 118}, {"atoms": "Si2–O4", "group": "O(Si)", "length_ang": 1.882, "bond_order": 0.46, "charge": -1.07, "hydrogen_bonds_accepted": 0, "angle_from_the_leaving_atom": 76}, {"atoms": "Si2–O9", "group": "O(P)", "length_ang": 1.812, "bond_order": 0.48, "charge": -0.99, "hydrogen_bonds_accepted": 0, "angle_from_the_leaving_atom": 83}]}, {"point": "saddle 3", "what": "Between the two ends of its descents, Si2–O6 breaks.", "unstable_mode_per_cm": "160i", "that_mode_mostly_changes": ["Si2–O6"], "free_energy_at_25_C_kJ_per_mol": {"ωB97M-V": 53.3, "PBE0-D3(BJ)": 51.5, "r²SCAN-D4": 49.5, "LC-ωPBE-D3(BJ)": 51.8, "ωB97M-V in C-PCM": 56.2}, "energy_without_thermal_terms_by_ωB97M-V_kJ_per_mol": -10.0, "centre": "Si2", "centre's_charge": 1.66, "centre's_neighbours": [{"atoms": "Si2–O6", "group": "OH(Si), which leaves", "length_ang": 2.05, "bond_order": 0.36, "charge": -0.85, "hydrogen_bonds_accepted": 1}, {"atoms": "Si2–C1", "group": "CH₃", "length_ang": 1.864, "bond_order": 0.83, "charge": -0.89, "angle_from_the_leaving_atom": 130}, {"atoms": "Si2–C3", "group": "CH₃", "length_ang": 1.857, "bond_order": 0.83, "charge": -0.9, "angle_from_the_leaving_atom": 110}, {"atoms": "Si2–O4", "group": "O(Si)", "length_ang": 1.8, "bond_order": 0.55, "charge": -1.05, "hydrogen_bonds_accepted": 0, "angle_from_the_leaving_atom": 74}, {"atoms": "Si2–O11", "group": "O(P)", "length_ang": 1.777, "bond_order": 0.53, "charge": -0.98, "hydrogen_bonds_accepted": 0, "angle_from_the_leaving_atom": 81}]}, {"point": "the products' complex", "molecules": "Si₂C₂H₁₁PO₆ + 3 H₂O", "free_energy_at_25_C_kJ_per_mol": {"ωB97M-V": -84.2, "PBE0-D3(BJ)": -89.3, "r²SCAN-D4": -92.4, "LC-ωPBE-D3(BJ)": -86.4, "ωB97M-V in C-PCM": -93.3}, "energy_without_thermal_terms_by_ωB97M-V_kJ_per_mol": -147.3, "centre": "Si2", "centre's_charge": 1.73, "centre's_neighbours": [{"atoms": "Si2–O6", "group": "OH(Si), which leaves", "length_ang": 3.841, "bond_order": 0, "charge": -0.9, "hydrogen_bonds_accepted": 1}, {"atoms": "Si2–C1", "group": "CH₃", "length_ang": 1.842, "bond_order": 0.84, "charge": -0.92}, {"atoms": "Si2–C3", "group": "CH₃", "length_ang": 1.846, "bond_order": 0.82, "charge": -0.93}, {"atoms": "Si2–O4", "group": "O(Si)", "length_ang": 1.644, "bond_order": 0.73, "charge": -1.0, "hydrogen_bonds_accepted": 0}, {"atoms": "Si2–O11", "group": "O(P)", "length_ang": 1.688, "bond_order": 0.65, "charge": -0.96, "hydrogen_bonds_accepted": 0}]}], "barrier": {"at_25_C_kJ_per_mol": {"ωB97M-V": 53.3, "PBE0-D3(BJ)": 51.5, "r²SCAN-D4": 49.5, "LC-ωPBE-D3(BJ)": 51.8, "ωB97M-V in C-PCM": 56.2}, "range_over_the_methods_kJ_per_mol": 6.7, "that_range_as_percent_of_ωB97M-V's_barrier": 13, "by_ωB97M-V_it_runs": "from the separate reactants to saddle 3", "its_parts_by_ωB97M-V_kJ_per_mol": {"energy_in_a_vacuum": -80.1, "the_continuum": 70.1, "zero_point_energy": 6.5, "thermal_enthalpy": -1.2, "minus_T_times_entropy": 58.0}, "the_same_rise_by_the_structures'_B3LYP-D4_kJ_per_mol": 43.5, "the_same_rise_in_repeats_kJ_per_mol": {"ωB97M-V/def2-QZVPPD": 55.1, "ωB97M-V by Psi4": 54.0}}, "rates": [{"celsius": 25, "barrier_by_ωB97M-V_kJ_per_mol": 53.3, "log10_of_the_rate_per_second_with_1_mol_per_L_of_etchant": {"ωB97M-V": 3.5, "PBE0-D3(BJ)": 3.8, "r²SCAN-D4": 4.1, "LC-ωPBE-D3(BJ)": 3.7, "ωB97M-V in C-PCM": 2.9}, "log10_of_the_dilute_rate_constant_from_the_separate_reactants_by_ωB97M-V_L_per_mol_s": 3.5}, {"celsius": 80, "barrier_by_ωB97M-V_kJ_per_mol": 64.2, "log10_of_the_rate_per_second_with_1_mol_per_L_of_etchant": {"ωB97M-V": 3.4, "PBE0-D3(BJ)": 3.6, "r²SCAN-D4": 3.9, "LC-ωPBE-D3(BJ)": 3.6, "ωB97M-V in C-PCM": 2.9}}, {"celsius": 160, "barrier_by_ωB97M-V_kJ_per_mol": 80.1, "log10_of_the_rate_per_second_with_1_mol_per_L_of_etchant": {"ωB97M-V": 3.3, "PBE0-D3(BJ)": 3.5, "r²SCAN-D4": 3.8, "LC-ωPBE-D3(BJ)": 3.5, "ωB97M-V in C-PCM": 2.9}}], "another_path": {"mechanism": "associative: the centre takes a new group, and the bond breaks afterwards", "points": ["the reactants' complex", "saddle 1", "intermediate 1", {"point": "saddle 4", "what": "Between the two ends of its descents, Si2–O6 breaks.", "unstable_mode_per_cm": "165i", "that_mode_mostly_changes": ["Si2–O6"], "free_energy_at_25_C_kJ_per_mol": {"ωB97M-V": 57.4, "PBE0-D3(BJ)": 53.4, "r²SCAN-D4": 49.4, "LC-ωPBE-D3(BJ)": 57.8, "ωB97M-V in C-PCM": 69.2}, "energy_without_thermal_terms_by_ωB97M-V_kJ_per_mol": -14.5, "centre": "Si2", "centre's_charge": 1.65, "centre's_neighbours": [{"atoms": "Si2–O6", "group": "O(Si), which leaves", "length_ang": 2.248, "bond_order": 0.25, "charge": -1.13, "hydrogen_bonds_accepted": 0}, {"atoms": "Si2–C1", "group": "CH₃", "length_ang": 1.858, "bond_order": 0.83, "charge": -0.9, "angle_from_the_leaving_atom": 89}, {"atoms": "Si2–C3", "group": "CH₃", "length_ang": 1.856, "bond_order": 0.84, "charge": -0.9, "angle_from_the_leaving_atom": 88}, {"atoms": "Si2–O4", "group": "O(Si)", "length_ang": 1.725, "bond_order": 0.65, "charge": -0.98, "hydrogen_bonds_accepted": 2, "angle_from_the_leaving_atom": 75}, {"atoms": "Si2–O11", "group": "O(P)", "length_ang": 1.778, "bond_order": 0.53, "charge": -0.97, "hydrogen_bonds_accepted": 0, "angle_from_the_leaving_atom": 168}]}, "the products' complex"], "barrier_at_25_C_kJ_per_mol": {"ωB97M-V": 57.4, "PBE0-D3(BJ)": 53.4, "r²SCAN-D4": 49.4, "LC-ωPBE-D3(BJ)": 57.8, "ωB97M-V in C-PCM": 69.2}}, "net_reaction": {"about": "That bond's reaction with the neutral reagent, between separate molecules in the continuum with no explicit water, each at 1 mol/L but for water, which is pure. Against eight measured equilibria, ωB97M-V's net reactions are 28 kJ/mol (109%) too favourable for the four in which HF replaces a borate's OH, and 6 (47%) off on average for the rest.", "smiles": "C[Si]1(C)O[SiH2]O1 + O=P(O)(O)O >> C[Si](C)(O[SiH2]O)OP(=O)(O)O", "free_energy_at_25_C_kJ_per_mol": {"ωB97M-V": -86.4, "PBE0-D3(BJ)": -88.7, "r²SCAN-D4": -90.2, "LC-ωPBE-D3(BJ)": -89.0, "CCSD(T)": -88.6, "ωB97M-V in C-PCM": -90.7}, "energy_without_thermal_terms_by_ωB97M-V_kJ_per_mol": -136.3}, "other_saddles_or_held_points": {"about": "These are the structures' own B3LYP-D4 energies, with no thermal terms, above the reactants' complex. None is on the paths above.", "list": [{"between": ["intermediate 1", "an adduct"], "is_a_saddle": true, "energy_kJ_per_mol": 32.3, "changing_bonds_ang": ["O–H 1.19", "O–H 1.22"]}, {"between": ["the products' complex", "an adduct"], "is_a_saddle": true, "energy_kJ_per_mol": 37.6, "changing_bonds_ang": ["Si–O 2.36", "O–H 1.09", "O–H 1.37"]}, {"between": ["the reactants' complex", "the products' complex"], "is_a_saddle": true, "energy_kJ_per_mol": 46.5, "changing_bonds_ang": ["Si–O 2.04", "Si–O 1.83", "O–H 1.53", "O–H 1.03"]}]}, "starts_in_the_search": 10104, "series": ["Si(CH₃)₂ in a ring of O and SiH₂, in which what changes is the ring's size", "Si(CH₃)₂–O in the ring Si(CH₃)₂O(SiH₂O) with each etchant"], "structures_ang": {"the separate cluster": ["C 1.125 1.168 1.048", "Si 0.122 0.085 -0.052", "C 0.651 0.072 -1.816", "O -1.561 0.318 0.138", "Si -1.759 -1.229 0.760", "O -0.108 -1.485 0.586", "H 0.759 1.131 2.085", "H 1.082 2.212 0.694", "H 2.181 0.851 1.033", "H 0.601 1.091 -2.234", "H 1.694 -0.275 -1.897", "H 0.010 -0.589 -2.418", "H -2.584 -2.106 -0.092", "H -2.213 -1.246 2.164"], "the reactants' complex": ["C 2.581 -1.022 0.363", "Si 2.092 0.667 -0.165", "C 1.853 1.894 1.182", "O 3.007 1.271 -1.468", "Si 1.703 1.248 -2.518", "O 0.749 0.637 -1.257", "O -1.843 -1.825 3.574", "P -1.826 -1.330 2.182", "O -3.253 -1.379 1.521", "O -1.322 0.163 2.123", "O -0.856 -2.202 1.295", "O -1.594 1.506 -0.119", "O -0.745 -1.678 -1.273", "O -3.266 -0.554 -0.930", "H 3.540 -0.988 0.906", "H 2.685 -1.694 -0.502", "H 1.819 -1.434 1.044", "H 1.517 2.862 0.781", "H 2.800 2.044 1.727", "H 1.102 1.525 1.898", "H 1.272 2.584 -2.963", "H 1.849 0.295 -3.632", "H -2.499 -1.070 -1.263", "H -0.809 -2.000 0.306", "H -1.438 0.677 1.261", "H -1.646 2.469 -0.029", "H -0.770 1.316 -0.624", "H -0.181 -0.876 -1.375", "H -0.345 -2.367 -1.824", "H -2.868 0.330 -0.767", "H -3.308 -1.068 0.547"], "saddle 1": ["C 2.062 -1.057 1.287", "Si 1.036 -1.206 -0.243", "C 1.663 -0.579 -1.866", "O 0.889 -2.940 -0.521", "Si -0.753 -2.945 -0.365", "O -0.694 -1.288 -0.030", "O -0.437 2.964 -1.316", "P -0.637 1.931 -0.160", "O -1.138 2.867 0.984", "O -1.829 0.990 -0.607", "O 0.554 1.107 0.202", "O -1.231 1.801 3.299", "O -1.666 -0.754 2.581", "O 0.000 2.093 -3.715", "H 1.421 -1.120 2.181", "H 2.610 -0.105 1.321", "H 2.783 -1.889 1.324", "H 0.832 -0.534 -2.588", "H 2.119 0.416 -1.792", "H 2.408 -1.291 -2.258", "H -1.271 -3.724 0.776", "H -1.496 -3.243 -1.606", "H -0.263 2.584 -2.243", "H -1.161 2.446 1.925", "H -1.581 0.032 -0.443", "H -1.353 0.833 3.099", "H -0.370 1.868 3.740", "H -1.307 -0.891 1.679", "H -1.218 -1.415 3.131", "H 0.767 1.499 -3.734", "H -0.739 1.552 -4.040"], "intermediate 1": ["C -2.714 -0.384 0.407", "Si -0.914 -0.621 0.830", "C -0.091 0.378 2.171", "O -1.184 -2.164 1.863", "Si -0.288 -3.097 0.879", "O 0.066 -1.763 -0.088", "O 1.995 1.373 -0.507", "P 0.621 1.433 -1.248", "O 0.778 0.908 -2.707", "O 0.299 2.940 -1.427", "O -0.460 0.680 -0.520", "O 2.733 -1.053 -0.129", "O 0.288 -1.595 -2.781", "O -0.091 4.302 0.713", "H -2.963 -0.998 -0.476", "H -2.947 0.662 0.162", "H -3.357 -0.716 1.235", "H -0.207 1.460 2.007", "H 0.989 0.156 2.189", "H -0.502 0.117 3.158", "H 0.940 -3.677 1.471", "H -1.022 -4.140 0.127", "H 2.360 0.425 -0.350", "H 0.568 -0.100 -2.812", "H 0.159 3.481 -0.567", "H 3.198 -1.412 -0.901", "H 1.827 -1.443 -0.161", "H 0.150 -1.746 -1.810", "H -0.560 -1.807 -3.202", "H -0.401 3.712 1.420", "H 0.732 4.688 1.054"], "saddle 2": ["C -2.595 0.168 0.471", "Si -0.825 -0.369 0.692", "C 0.250 0.359 2.029", "O -1.269 -1.898 1.707", "Si -0.676 -3.001 0.687", "O -0.151 -1.732 -0.324", "O 2.204 1.323 -0.448", "P 0.914 1.407 -1.360", "O 1.162 0.856 -2.732", "O 0.611 2.946 -1.441", "O -0.261 0.729 -0.648", "O 2.946 -1.189 -0.157", "O 0.359 -1.635 -2.688", "O -0.690 3.856 0.641", "H -3.034 -0.352 -0.397", "H -2.661 1.250 0.278", "H -3.201 -0.083 1.354", "H 0.438 1.431 1.874", "H 1.223 -0.157 2.052", "H -0.225 0.212 3.010", "H 0.475 -3.796 1.165", "H -1.649 -3.862 -0.019", "H 2.541 0.384 -0.309", "H 0.671 -0.685 -2.831", "H 0.129 3.319 -0.633", "H 3.253 -1.390 0.741", "H 2.088 -1.642 -0.232", "H 0.068 -1.700 -1.460", "H -0.447 -1.746 -3.218", "H -1.478 3.297 0.749", "H -0.170 3.699 1.446"], "intermediate 2": ["C 0.684 -0.943 2.815", "Si 1.004 -0.890 0.982", "C 1.035 -2.423 -0.075", "O 2.874 -0.816 1.177", "Si 3.155 0.583 0.424", "O 1.463 0.710 0.192", "O -2.149 -1.377 -1.208", "P -2.067 -0.969 0.318", "O -0.672 -0.356 0.547", "O -3.100 0.214 0.542", "O -2.459 -2.113 1.178", "O -2.470 2.601 -0.503", "O -0.464 -0.233 -2.835", "O 0.033 2.068 -1.384", "H -0.314 -1.345 3.041", "H 1.447 -1.540 3.336", "H 0.730 0.084 3.217", "H 1.254 -2.137 -1.119", "H 0.074 -2.957 -0.071", "H 1.828 -3.109 0.256", "H 3.652 1.701 1.249", "H 3.850 0.528 -0.878", "H -0.222 0.623 -2.411", "H 0.455 2.862 -1.748", "H -2.863 1.090 0.127", "H -2.545 3.297 0.171", "H -3.069 2.874 -1.218", "H 0.351 -0.758 -2.824", "H -0.861 2.341 -1.053", "H -1.499 -0.913 -1.833", "H 0.864 1.301 -0.411"], "saddle 3": ["C -2.620 0.216 0.664", "Si -0.847 -0.351 0.772", "C 0.276 0.362 2.067", "O -1.239 -1.907 1.588", "Si -0.481 -3.031 0.694", "O 0.142 -1.802 -0.286", "O 2.043 1.402 -0.486", "P 0.737 1.402 -1.373", "O 0.975 0.898 -2.758", "O 0.309 2.912 -1.416", "O -0.371 0.622 -0.637", "O 2.959 -1.019 -0.098", "O 0.476 -1.731 -2.787", "O -0.801 3.836 0.760", "H -3.123 -0.292 -0.177", "H -2.684 1.300 0.485", "H -3.169 -0.040 1.583", "H 0.427 1.443 1.930", "H 1.263 -0.126 2.037", "H -0.154 0.183 3.064", "H 0.597 -3.764 1.386", "H -1.350 -3.943 -0.075", "H 2.456 0.489 -0.349", "H 0.652 -0.758 -2.912", "H -0.105 3.272 -0.564", "H 3.467 -1.361 -0.851", "H 2.107 -1.494 -0.131", "H 0.249 -1.801 -1.325", "H -0.342 -1.917 -3.274", "H -1.613 3.334 0.939", "H -0.234 3.664 1.530"], "the products' complex": ["C 0.362 -3.414 0.518", "Si 0.441 -1.576 0.603", "C 0.062 -0.844 2.255", "O 1.909 -1.069 0.063", "Si 2.911 0.182 -0.263", "O 2.223 1.193 -1.374", "O -2.705 0.492 -0.740", "P -1.199 0.347 -1.101", "O -1.239 0.163 -2.650", "O -0.335 1.480 -0.640", "O -0.704 -1.017 -0.503", "O -3.127 1.142 1.693", "O 1.124 0.103 -3.687", "O -0.924 2.720 1.735", "H -0.637 -3.774 0.812", "H 1.103 -3.858 1.203", "H 0.576 -3.770 -0.503", "H 0.117 0.255 2.223", "H 0.780 -1.206 3.008", "H -0.952 -1.130 2.578", "H 3.184 0.913 0.996", "H 4.147 -0.338 -0.877", "H -2.915 0.743 0.241", "H -0.321 0.142 -3.105", "H -1.102 3.657 1.565", "H -3.946 1.649 1.809", "H -2.385 1.790 1.832", "H 1.225 0.690 -4.454", "H 1.665 0.510 -2.971", "H 1.300 1.476 -1.134", "H -0.639 2.348 0.866"], "saddle 4": ["C 1.295 -1.919 -1.330", "Si 0.350 -0.332 -1.529", "C -0.359 0.170 -3.169", "O 0.633 0.889 -0.343", "Si 2.058 1.634 -0.905", "O 2.266 0.664 -2.153", "O -2.673 -0.128 1.124", "P -1.931 -1.253 0.478", "O -2.977 -2.374 0.093", "O -0.931 -1.986 1.449", "O -1.191 -0.834 -0.798", "O 0.928 -0.282 2.218", "O -0.150 2.003 3.317", "O -1.288 2.021 1.028", "H 1.853 -1.907 -0.380", "H 0.614 -2.784 -1.312", "H 2.021 -2.050 -2.145", "H 0.376 0.037 -3.975", "H -0.640 1.236 -3.142", "H -1.264 -0.413 -3.402", "H 1.762 3.063 -1.188", "H 3.067 1.574 0.186", "H -1.934 1.222 1.080", "H -2.617 -3.139 -0.391", "H -0.197 -1.402 1.823", "H 1.811 -0.645 2.393", "H 0.989 0.168 1.346", "H -0.766 1.846 4.050", "H 0.308 1.144 3.164", "H -0.879 2.098 1.973", "H -0.535 1.679 0.441"]}, "run_times": ["search by a learned potential (OrbMol-v2) plus a model of solvation (31 atoms): 752 s on 32 vCPUs (Intel Xeon).", "convergence of saddles, with the descents to their ends, by B3LYP-D4 in C-PCM water, in PySCF, 7 runs (31 atoms): 700 to 1,351 s each on 16 vCPUs (AMD EPYC, Intel Xeon).", "relaxation of the lowest candidates by B3LYP-D4 in C-PCM water, in PySCF, 4 runs (31 atoms): 579 to 778 s each on 16 vCPUs (AMD EPYC, Intel Xeon).", "vibrations by B3LYP-D4 in C-PCM water, in PySCF, 8 runs (31 atoms): 713 to 1,403 s each on 32 vCPUs (AMD EPYC, Intel Xeon).", "def2-TZVPD single points in PySCF, in four functionals in SMD water, and in ωB97M-V also in C-PCM and a vacuum, 11 runs (31 atoms): 808 to 1,039 s each on 8 vCPUs (AMD EPYC, Intel Xeon).", "search by a learned potential (OrbMol-v2) plus a model of solvation, 3 runs (14 to 22 atoms): 17 to 428 s each on 16 vCPUs (AMD EPYC, Intel Xeon).", "relaxation of the lowest candidates by B3LYP-D4 in C-PCM water, in PySCF, 3 runs (8 to 17 atoms): 29 to 276 s each on 4 vCPUs (AMD EPYC).", "vibrations by B3LYP-D4 in C-PCM water, in PySCF, 2 runs (8 to 14 atoms): 79 to 333 s each on 4 vCPUs (AMD EPYC).", "vibrations by B3LYP-D4 in C-PCM water, in PySCF, 2 runs (17 to 22 atoms): 212 to 425 s each on 16 vCPUs (AMD EPYC).", "search by a learned potential (OrbMol-v2) plus a model of solvation (8 atoms): 161 s on 4 vCPUs (AMD EPYC).", "relaxation of the lowest candidates by B3LYP-D4 in C-PCM water, in PySCF (22 atoms): 371 s on 8 vCPUs (AMD EPYC).", "ωB97M-V/def2-QZVPPD single point in SMD water, in PySCF, 8 runs (31 atoms): 251 to 412 s each on 32 vCPUs (AMD EPYC, Intel Xeon).", "def2-TZVPD single points in PySCF, in four functionals in SMD water, and in ωB97M-V also in C-PCM and a vacuum, 4 runs (8 to 22 atoms): 160 to 631 s each on 4 vCPUs (AMD EPYC).", "ωB97M-V/def2-QZVPPD single point in SMD water, in PySCF (14 atoms): 120 s on 4 vCPUs (AMD EPYC).", "ωB97M-V/def2-QZVPPD single point in SMD water, in PySCF (17 atoms): 112 s on 8 vCPUs (AMD EPYC)."]}